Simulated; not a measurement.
{"formula": "Pt12Zn3Ga", "space_group": "P4/mmm", "property": "orbital make-up of the electronic states", "method": {"name": "r²SCAN, with Löwdin's projections of the states", "program": "our DFT code", "known_error": "In our tests on 61 crystals, our DFT code and VASP agreed within 0.05 eV on a centre and 1 point on a share nine times in ten, but another choice of orbitals often changes a share by 10 to 60% of itself, and typically moves a centre by 0.1 eV, or by 0.3 for an early metal's d and 0.7 for a metal's p."}, "notes": ["Our DFT code projects the states on free atoms' orbitals, made orthogonal by Löwdin's method, and our own script averages over energy, so counts and shares are approximate.", "A shell's centre is the mean energy of the middle 80% of its filled states, over all its element's atoms, and its marks are the means around their 10% and 90% points. Its count includes its share of the bonds, so a formally empty shell has one too.", "In our tests against measurement (in arXiv:1505.05245 and arXiv:2007.11150), r²SCAN put the d states of Zn and Cd 1.6 to 3.2 eV too high.", "Energies are from the Fermi level, and states are counted down to −12 eV, or −17 for Zn 3d, Ga 4s and Ga 4p. A shell may have gaps between its marks, so its centre is a mean and needn't be a level. Weight in a distant band can pull a mark far out, and the centre too.", "Densities of states are of both spins, and are converged to about 5%, except beside narrow peaks and in dips. Those at the Fermi level are averaged over about 0.1 eV, so beside a steep edge they take in its tail.", "The rest of the states lies in shells that aren't named, such as most elements' outer s, or in no orbital, as between the atoms. Most metals' empty p shells aren't projected on, so their neighbours' counts and shares take in part of that weight.", "These states are calculated without spin–orbit coupling, which would split Pt 5d."], "values": {"filled_shells": {"Pt 5d": {"electrons_per_atom": 9.0, "centre_eV": -3.37, "lower_mark_eV": -6.0, "upper_mark_eV": -1.0}, "Zn 3d": {"electrons_per_atom": 10.0, "centre_eV": -7.08, "lower_mark_eV": -7.4, "upper_mark_eV": -5.8}, "Ga 4s": {"electrons_per_atom": 1.3, "centre_eV": -6.85, "lower_mark_eV": -9.9, "upper_mark_eV": -0.5}, "Ga 4p": {"electrons_per_atom": 2.2, "centre_eV": -4.99, "lower_mark_eV": -8.0, "upper_mark_eV": -1.6}}, "states_at_the_fermi_level_per_eV_per_atom": 0.8, "mean_states_per_eV_per_atom_in_ranges_from_the_fermi_level": {"−1.5 to 0 eV": 0.93, "−0.3 to 0 eV": 0.77, "0 to 0.3 eV": 0.77, "0 to 1.5 eV": 0.32}, "shares_at_the_fermi_level_percent": {"Pt 5d": 80, "Ga 4s": 1, "Ga 4p": 1, "the rest": 18}, "states_at_the_fermi_level_per_eV_per_atom_of_its_element": {"Pt 5d": 0.85, "Zn 3d": 0.019, "Ga 4s": 0.16, "Ga 4p": 0.11}}, "structure": {"cell": {"a": 3.9, "c": 15.584}, "sites": [["Pt", "1a", 0, 0, 0], ["Pt", "1b", 0, 0, 0.5], ["Pt", "2g", 0, 0, 0.25], ["Pt", "4i", 0, 0.5, 0.1249], ["Pt", "4i", 0, 0.5, 0.3748], ["Zn", "1c", 0.5, 0.5, 0], ["Zn", "2h", 0.5, 0.5, 0.2495], ["Ga", "1d", 0.5, 0.5, 0.5]], "relaxed_in": "r²SCAN", "starting_structure": "a calculated one from the Alexandria database"}, "ground_state": {"method": "r²SCAN", "program": "our DFT code", "energy_above_hull_meV_per_atom": 8, "magnetic_order": "none"}, "notes_on_the_results": {"notes": ["Within 1.5 eV of the Fermi level the density of states, per eV and atom and averaged over about 0.1 eV, is highest (1.71) at the lower end of that range. Within 1.5 eV of the Fermi level it is lowest (0.063) at +1.20 eV."]}, "run_times": {"this_property": ["Our DFT code, r²SCAN single point with density of states (16 atoms, 243 k-points, 1,445-point k-mesh for the density of states): 37 s on 16 vCPUs (Intel Xeon)."]}}